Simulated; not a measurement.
{"formula": "HfCuSiAs", "space_group": "P4/nmm", "property": "surface energy and work function", "of": {"face": "(1 0 0)", "termination": "HfCuSiAs, with HfCuSiAs at 1.81 Å beneath it as cut"}, "method": {"name": "r²SCAN on a slab", "program": "dft", "known_error": "In our r²SCAN tests, work functions were 0.2 eV too low on average and up to 0.7 (37 faces of 16 crystals), and five elements' mean surface energies within 21% of measurement; compounds' are untested."}, "notes": ["The surface stress is rough: in our test on one face of a metal, it went from 0.8 to 1.9 N/m with the mesh and the thickness.", "The cut breaks 11.4 Hf–As (2.75 Å), 5.7 Cu–As (2.50 Å), 5.7 Cu–Cu (2.56 Å), 5.7 Hf–Cu (3.27 Å), 5.7 Hf–Hf (3.62 Å), 5.7 Hf–Si (2.78 Å) and 5.7 Si–Si (2.56 Å) bonds per nm², for the two new faces together.", "The slab is bare and stoichiometric. A learned potential (PET-OMat) chose its cut and starting positions, from which r²SCAN relaxed it. A reconstruction may have been missed, and no other thickness was tried.", "The values leave out spin–orbit coupling."], "values": {"surface_energy_J_per_m2": 1.8, "work_function_eV": 4.54, "tensile_surface_stress_averaged_over_directions_N_per_m": 1.5, "outer_atoms_move_out_from_slab_middle_A": {"As": 0.24, "Cu": -0.14, "Hf": -0.25, "Si": -0.08}}, "structure": {"origin_choice": 2, "cell": {"a": 3.622, "c": 9.675}, "sites": [["Hf", "2c", 0.25, 0.25, 0.2813], ["Cu", "2a", 0.75, 0.25, 0], ["Si", "2b", 0.75, 0.25, 0.5], ["As", "2c", 0.25, 0.25, 0.8211]], "relaxed_in": "r²SCAN", "starting_structure": "a calculated one from the Materials Project", "slab": {"atoms": 24, "thickness_A": 10.9, "surface_cell": {"a": 3.62, "b": 9.67, "gamma": 90.0}}}, "ground_state": {"method": "r²SCAN", "program": "dft", "energy_above_hull_meV_per_atom": 12, "magnetic_order": "none"}, "run_times": {"this_property": ["The learned potential PET-OMat, first guess at the structure, which DFT may not use (8 atoms): 7 s on 4 vCPUs (Intel Xeon).", "The learned potential PET-OMat, screening and relaxations of candidate slabs, 3 runs (at most 112 atoms): from 26 s (1 face) to 2.3 min (12 faces) on 16 vCPUs, summing to 3.5 min.", "r²SCAN relaxation in a fixed cell (16 atoms, 100 k-points, cell with vacuum, 5 steps): 2.4 min on 4 vCPUs (AMD EPYC 7R43).", "r²SCAN single point, 2 runs: 16 s (8 atoms, 1,575 k-points) and 29 s (16 atoms, 225 k-points, cell with vacuum) on 4 vCPUs (AMD EPYC).", "r²SCAN relaxation in a fixed cell, 2 runs (40 k-points, cell with vacuum): 47 s (24 atoms, 6 steps) and 81 s (32 atoms, 5 steps) on 16 vCPUs (Intel Xeon).", "r²SCAN single point, 2 runs (90 k-points, cell with vacuum): 49 s (24 atoms) and 66 s (32 atoms) on 16 vCPUs (Intel Xeon).", "r²SCAN single point, 2 runs (8 atoms): 55 s (1,620 k-points) and 84 s (1,800 k-points) on 4 vCPUs (Intel Xeon).", "Together these used 2.4 vCPU-hours.", "These runs were for 3 cuts of its faces together."]}}